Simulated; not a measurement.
{"formula": "KGdMnTe3", "space_group": "Cmcm", "property": "magnetic ordering temperature, exchange couplings and magnons", "method": {"name": "r²SCAN linear response, with a classical Monte Carlo", "program": "The DFT code and UppASD 6.0.2"}, "notes": ["These values belong to the calculated collinear order, which may well not be the real one, and another order would have others.", "The spins are turned slightly, with all the electrons free to relax, and the energy is mapped on E = −Σ J e·e over pairs of unit vectors, so a positive J favours parallel spins.", "The Curie–Weiss temperature is much rougher than an ordering temperature, and can have the wrong sign where couplings compete.", "A coupling's neighbours are the number of such pairs that an atom of its first site has, on average.", "The values leave out spin–orbit coupling.", "The remaining notes are on the crystal's structure and ground state.", "Without a U, the gap in r²SCAN+rVV10 of a compound with moments on an open d shell can be several times too narrow.", "With spin–orbit coupling a gap in r²SCAN+rVV10 is usually too narrow, so it needn't be nearer the real one than the gap without.", "r²SCAN+rVV10 can choose the wrong magnetic order, or give one to a crystal that really has none."], "caution": "Some of these results are doubtful; see the notes after them.", "structure": {"cell": {"a": 4.428, "b": 15.373, "c": 11.734}, "sites": [["K", "4c", 0, 0.2502, 0.25], ["Gd", "4a", 0, 0, 0], ["Mn", "4c", 0, 0.5358, 0.25], ["Te", "4c", 0, 0.9292, 0.25], ["Te", "8f", 0, 0.3659, 0.5607]], "relaxed_in": "r²SCAN+rVV10", "starting_structure": "a calculated one from the Open Quantum Materials Database"}, "values": {"neel_temperature_K": 78, "mean_field_temperature_K": 174, "curie_weiss_temperature_K": -102, "model_keeps_the_order": true, "magnon_bandwidth_meV": 22, "mean_spins_with_what_they_induce_μB": {"Gd": 7.01, "Mn": 4.85}, "chief_couplings": [{"pair": "Gd–Mn", "distance_Å": 3.72, "neighbours": 2, "spins": "opposed", "J_meV": -2.2}, {"pair": "Gd–Mn", "distance_Å": 3.72, "neighbours": 2, "spins": "parallel", "J_meV": -1.5}, {"pair": "Gd–Gd", "distance_Å": 4.43, "neighbours": 2, "spins": "opposed", "J_meV": -0.22}, {"pair": "Gd–Gd", "distance_Å": 5.87, "neighbours": 2, "spins": "opposed", "J_meV": -0.5}, {"pair": "Mn–Mn", "distance_Å": 4.43, "neighbours": 2, "spins": "opposed", "J_meV": -13.6}, {"pair": "Mn–Mn", "distance_Å": 5.97, "neighbours": 2, "spins": "parallel", "J_meV": -3.5}, {"pair": "Mn–Mn", "distance_Å": 7.43, "neighbours": 4, "spins": "opposed", "J_meV": -6.2}, {"pair": "Mn–Mn", "distance_Å": 9.09, "neighbours": 4, "spins": "half opposed", "J_meV": -0.28}]}, "ground_state": {"method": "r²SCAN+rVV10", "program": "dft", "energy_above_hull_meV_per_atom": 4, "magnetic_order": "antiferromagnetic", "kind_of_order_is_decided_in_this_method": null}, "notes_on_the_results": {"notes": ["In this calculation it is an insulator.", "All of one atom's couplings add up to: Gd +2.77, Mn +46.4 meV. In such a sum each counts as positive where it favours this order. The model fades them out between 7 and 14 Å, and each sum is of the faded ones, though the chief couplings are given whole. Pairs that the crystal's symmetry relates have different couplings in this order, which no Heisenberg model on a rigid lattice would give. The couplings are therefore averaged for all but the magnons, and then add up to: Gd +1.36, Mn +45.0 meV. In the model, parallel spins lie 30 meV per spin above this order, with the structure held.", "This order isn't quite stable in the model, but cooling it in UppASD finds nothing that is lower by a thousandth of its energy.", "Near its ordering temperature its more weakly coupled spins have lost most of their order, which loosens the ties among the rest. So that temperature is from a second Monte Carlo, on a larger sample that is shaped for the stiffness left there. It is only an estimate, and may be the temperature at which the order spreads across one of that sample's layers. In one direction its order has next to no stiffness, since its layers or chains are hardly coupled or since couplings cancel, and a lone layer or chain of such spins never quite orders. So the Monte Carlo's figure is only an estimate: the temperature at which the order spreads across the finite sample that was simulated, or across one of its layers. Whether and where the real crystal orders would depend on its anisotropy and on quantum fluctuations, which are left out.", "The magnons are from linear spin-wave theory without anisotropy, and a softer mode lies below the long waves, so no speed is given for them.", "The response is on a k-mesh of 24 points, with a smearing of 0.05 eV.", "With the same couplings, quantum spins that all had one S would have mean-field and Curie–Weiss temperatures (S + 1)/S times as large as these classical ones. But the model's moments differ in size, and if the real spins do too, no such factor holds.", "For Cr, Mn, Fe and Ni, r²SCAN's couplings are usually too strong (judging by Alaei et al., arXiv:2504.15764). Classical spins order too low, which partly hides that in the temperature.", "The remaining notes are on the crystal's structure and ground state.", "Whether the kind of order is decided isn't given, since it didn't pass our checks.", "In its magnetic order, a distortion shifts atoms by up to 0.02 Å, which is averaged out in the structure that is given.", "The ground state's band edges weren't searched for again with spin–orbit coupling, so its gap with that may be too wide."]}, "run_times": {"this_property": ["r²SCAN single point (24 atoms, 20 k-points, spin-polarised, light settings): 17 s on 16 vCPUs (Intel Xeon).", "r²SCAN single point with exchange couplings (24 atoms, 24 k-points, spin-polarised): 9.8 min on 16 vCPUs (Intel Xeon).", "UppASD, classical Heisenberg Monte Carlo temperature scan with the model's ground state and spin waves (8 spins and 408 couplings per cell, supercells of some thousands of spins): 4.5 min on 2 vCPUs (AMD EPYC).", "UppASD, classical Heisenberg Monte Carlo temperature scan on a larger sample (a supercell of some tens of thousands of spins): 19 min on 4 vCPUs (AMD EPYC).", "Together these used 4.1 vCPU-hours."]}}